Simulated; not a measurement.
{"formula": "Ca2GaSi2", "space_group": "C2/m", "property": "plasma frequency and Fermi velocity", "method": {"name": "r²SCAN", "program": "The DFT code and BoltzTraP2 26.3.1", "known_error": "In our tests on 28 metals, its plasma frequencies missed the measured ones by 13% in the median and were mostly too high, most of all in the magnets Fe and FeSn, at 1.7 and 2.6 times the measured."}, "notes": ["BoltzTraP2 interpolated the bands from 2017 irreducible k-points. The sums over the Fermi surface are at 300 K, without spin–orbit coupling. The plasma frequency is Drude's, unscreened. All electrons are taken to have one mean free path λ, which isn't calculated. Correlations that make electrons heavier are left out."], "values": {"plasma_frequency_eV": 2.75, "rms_fermi_velocity_1e5_m_per_s": 4.01, "resistivity_times_mean_free_path_1e-16_ohm_m2": 28.8, "lowest_plasma_frequency_eV": 1.72, "highest_plasma_frequency_eV": 3.42, "resistivity_times_mean_free_path_along_best_axis_1e-16_ohm_m2": 20.2, "resistivity_times_mean_free_path_along_worst_axis_1e-16_ohm_m2": 57.9}, "structure": {"cell": {"a": 11.124, "b": 4.263, "c": 10.479, "beta": 115.64}, "sites": [["Ca", "4i", 0.108, 0, 0.409], ["Ca", "4i", 0.2828, 0, 0.8438], ["Ga", "4i", 0.4529, 0, 0.1935], ["Si", "4i", 0.048, 0, 0.9222], ["Si", "4i", 0.3933, 0, 0.3926]], "relaxed_in": "r²SCAN", "starting_structure": "a calculated one from the Alexandria database"}, "ground_state": {"method": "r²SCAN", "program": "dft", "energy_above_hull_meV_per_atom": 56, "magnetic_order": "none"}, "notes_on_the_results": {"notes": ["The plasma frequency is 3.42 eV along b, 2.84 at 11° from a and 1.72 at 11° from the normal to the ab plane, with a root mean square of 2.75. On their own k-mesh, these sums have 0.40 states per eV and atom at the Fermi level.", "The resistivity times λ is 20.2 × 10⁻¹⁶ Ω m² along b, 26.7 at 14° from a and 57.9 at 14° from the normal to the ab plane, with a harmonic mean of 28.8."]}, "run_times": {"this_property": ["r²SCAN single point with band energies, 7 runs (10 atoms, 240 k-points): from 6 s (bands at 112 k-points) to 40 s (bands at 320 k-points) on 16 vCPUs, summing to 2.2 min.", "BoltzTraP2, band interpolation and Boltzmann transport, 4 runs (10 atoms): from 4 s (5 bands, 112 irreducible k-points) to 24 s (5 bands, 2,017 irreducible k-points) on 4 vCPUs (AMD EPYC), summing to 37 s.", "Together these used 37 vCPU-minutes."]}}